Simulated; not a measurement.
{"formula": "Mg2Ti4O9", "space_group": "P-3c1", "property": "band gap", "method": {"name": "HSE06, without phonons or spin–orbit coupling", "program": "dft", "known_error": "In our tests on seven magnetic oxides of Ti or V, HSE06's gap was 0.9 to 2.2 eV wider than the measured one."}, "notes": ["The least direct gap is taken within one spin.", "HSE06's band edges were sought on its k-mesh, at points where the ground state's bands lie at or near their edges, and where its own levels pointed to a narrower gap. So a place that symmetry doesn't fix is usually taken from those bands, and is only rough.", "HSE06 can hold up moments and open a false gap in a compound that is really a metal, as many with one d electron or a mixed valence are.", "Coordinates of k are in the reciprocal axes of the conventional cell.", "The remaining notes are on the crystal's structure and ground state.", "r²SCAN+U can choose the wrong magnetic order, or give one to a crystal that really has none.", "A U can give moments to a compound with one d electron that really has none, as it does the metal SrVO₃, and VO₂, whose ions really pair."], "values": {"band_gap_eV": 0.89, "gap_type": "indirect, but nearly direct", "valence_top_at": "A", "conduction_bottom_at": "near k = (0.35, 0.02, 0)", "least_direct_gap_eV": 0.91, "least_direct_gap_at": "Γ", "sizes_of_the_largest_moments_within_atomic_spheres_μB": {"Ti": 0.41}}, "structure": {"cell": {"a": 5.116, "c": 13.633}, "sites": [["Mg", "4c", 0, 0, 0.1476], ["Ti", "4d", "1/3", "2/3", 0.016], ["Ti", "4d", "1/3", "2/3", 0.3143], ["O", "6f", 0.3173, 0, 0.25], ["O", "12g", 0.0198, 0.3667, 0.9184]], "relaxed_in": "r²SCAN+U (U = 1.4 eV on Ti)", "starting_structure": "a calculated one from the Alexandria database"}, "ground_state": {"method": "r²SCAN+U", "program": "dft", "energy_above_hull_meV_per_atom": 25, "band_gap_eV": 0.4, "magnetic_order": "ferromagnetic"}, "notes_on_the_results": {"notes": ["Both edges belong to the majority spin."]}, "run_times": {"this_property": ["HSE06 single point with band energies (30 atoms, 36 k-points, bands at 4 k-points, spin-polarised): 98 s on 16 vCPUs (AMD EPYC).", "PBEsol+U single point (30 atoms, 9 k-points, spin-polarised): 9 s on 4 vCPUs (AMD EPYC).", "HSE06 single point (30 atoms, 36 k-points, spin-polarised): 46 s on 16 vCPUs (AMD EPYC).", "Together these used 39 vCPU-minutes."]}}